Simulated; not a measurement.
{"formula": "ScNiRhIn", "space_group": "F-43m", "property": "plasma frequency and Fermi velocity", "method": {"name": "r²SCAN", "program": "The DFT code and BoltzTraP2 26.3.1", "known_error": "In our tests on 28 metals, its plasma frequencies missed the measured ones by 13% in the median and were mostly too high, most of all in the magnets Fe and FeSn, at 1.7 and 2.6 times the measured."}, "notes": ["BoltzTraP2 interpolated the bands from 120 irreducible k-points. The sums over the Fermi surface are at 300 K, without spin–orbit coupling. The plasma frequency is Drude's, unscreened. All electrons are taken to have one mean free path λ, which isn't calculated. Correlations that make electrons heavier are left out.", "These are the figures of the magnetic order that is given, and can change much with that order."], "caution": "The crystal's structure or ground state is in some doubt; see the notes after the results.", "structure": {"cell": {"a": 6.334}, "sites": [["Sc", "4a", 0, 0, 0], ["Ni", "4c", 0.25, 0.25, 0.25], ["Rh", "4d", 0.75, 0.75, 0.75], ["In", "4b", 0.5, 0.5, 0.5]], "relaxed_in": "r²SCAN", "starting_structure": "a calculated one from the Open Quantum Materials Database"}, "values": {"plasma_frequency_eV": 5.04, "rms_fermi_velocity_1e5_m_per_s": 4.41, "resistivity_times_mean_free_path_1e-16_ohm_m2": 9.93, "spin_polarisation_of_current_percent": 38}, "ground_state": {"method": "r²SCAN", "program": "dft", "energy_above_hull_meV_per_atom": 54, "magnetic_order": "ferromagnetic", "kind_of_order_is_decided_in_this_method": false}, "notes_on_the_results": {"notes": ["The mean plasma frequency is 4.19 eV for the majority spin and 2.80 eV for the minority spin, which add in squares. In these sums the two spins have 0.27 and 0.53 states per eV and atom, with root-mean-square velocities of 6.30 and 3.01 × 10⁵ m/s. With one relaxation time, the current's spin polarisation is 38%, in favour of the majority spin.", "The remaining notes are on the crystal's structure and ground state.", "The magnetic order is undecided, since the lowest states are too close to rank with confidence. DFT often gives a metal weak moments that the real one lacks, so this one's may not be real."]}, "run_times": {"this_property": ["r²SCAN single point with band energies, 2 runs (4 atoms, 15×15×15 k-mesh, spin-polarised): 23 s (bands at 56 k-points) and 30 s (bands at 120 k-points) on 4 vCPUs (AMD EPYC).", "r²SCAN single point with band energies (4 atoms, 15×15×15 k-mesh, bands at 320 k-points, spin-polarised): 15 s on 16 vCPUs (AMD EPYC).", "BoltzTraP2, band interpolation and Boltzmann transport, 2 runs (4 atoms, 8 bands): 11 s (56 irreducible k-points) and 11 s (120 irreducible k-points) on 4 vCPUs (AMD EPYC).", "Together these used 9.0 vCPU-minutes."]}}